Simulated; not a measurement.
{"formula": "BaAlBO4", "space_group": "Cm", "property": "phonon spectrum", "method": {"name": "harmonic phonons by finite displacements in r²SCAN", "program": "Our DFT code for the forces and phonopy 4.13 for the interpolation, with our own scripts for the force constants and sums", "known_error": "In our tests of r²SCAN, 11 of 136 crystals with a measured structure had an imaginary mode, and in 7 crystals whose lowest mode was at 20i to 73i cm⁻¹, VASP's lay within 9 cm⁻¹ of it."}, "notes": ["The LO–TO splitting is from Born charges and ε∞ found by perturbation theory in our DFT code with r²SCAN.", "The optical frequencies at Γ are without the shift of the longitudinal modes.", "The zone's boundary is listed only where a wave doubles the cell.", "A negative frequency is an imaginary one.", "Wavevectors q are in the reciprocal axes of the conventional cell.", "The remaining notes are on the crystal's structure and ground state.", "The gap in r²SCAN is typically 20 to 30% too narrow, by our tests."], "caution": "Some of these results are doubtful; see the notes after them.", "structure": {"cell": {"a": 8.806, "b": 5.204, "c": 5.036, "beta": 124.73}, "sites": [["Ba", "2a", 0, 0, 0], ["Al", "2a", 0.4825, 0, 0.4853], ["B", "2a", 0.7306, 0, 0.2335], ["O", "2a", 0.5665, 0, 0.2445], ["O", "2a", 0.6664, 0, 0.8917], ["O", "4b", 0.3439, 0.2695, 0.3984]], "relaxed_in": "r²SCAN", "starting_structure": "a calculated one, made by putting other elements into a structure from the Materials Project or the Crystallography Open Database and relaxing it with the learned potential PET-OMat"}, "values": {"has_imaginary_modes": null, "highest_frequency_cm-1": 1068, "optical_frequencies_at_gamma_cm-1": [57, 97, 133, 154, 180, 273, 422, 439, 478, 491, 508, 788, 794, 800, 910, 911, 916, 993], "highest_longitudinal_frequency_at_gamma_cm-1": 1058, "frequencies_at_zone_boundary_cm-1": {"q = (1, 0, 1/2)": [-15, 71, 71, 110, 130, 177, 235, 294, 369, 369, 435, 453, 470, 491, 776, 792, 803, 908, 930, 1003, 1047], "q = (0, 0, 1/2)": [27, 68, 90, 95, 143, 159, 223, 289, 373, 410, 412, 461, 470, 479, 770, 786, 812, 914, 915, 1010, 1051], "q = (1/2, 1/2, 1/2)": [40, 71, 94, 104, 148, 232, 293, 300, 362, 387, 408, 432, 456, 520, 738, 798, 804, 914, 919, 1020, 1065], "q = (1/2, 1/2, 0)": [49, 89, 108, 122, 130, 208, 233, 279, 367, 389, 404, 456, 486, 504, 764, 795, 796, 911, 916, 1012, 1048], "q = (1, 0, 0)": [75, 89, 93, 95, 171, 191, 278, 311, 373, 375, 391, 429, 466, 530, 745, 790, 799, 911, 918, 1021, 1068]}, "dispersion_cm-1": {"(ζ, 0, 0)": {"ζ = 0": [0, 0, 0, 57, 97, 135, 180, 194, 274, 422, 445, 478, 493, 555, 788, 796, 800, 911, 914, 991, 1056], "ζ = 1/4*": [28, 44, 64, 78, 118, 143, 185, 193, 281, 417, 439, 473, 489, 556, 786, 789, 797, 910, 912, 997, 1055], "ζ = 1/2*": [58, 71, 85, 116, 144, 164, 193, 237, 305, 404, 426, 460, 480, 552, 767, 784, 799, 909, 912, 1009, 1057], "ζ = 3/4*": [78, 78, 98, 99, 171, 173, 249, 288, 344, 385, 408, 440, 471, 540, 750, 787, 799, 910, 916, 1017, 1064], "ζ = 1": [75, 89, 93, 95, 171, 191, 278, 311, 373, 375, 391, 429, 466, 530, 745, 790, 799, 911, 918, 1021, 1068]}, "(0, ζ, 0)": {"ζ = 0": [0, 0, 0, 80, 97, 133, 154, 213, 273, 424, 439, 491, 508, 533, 791, 794, 800, 910, 916, 993, 1051], "ζ = 1/4*": [56, 61, 99, 104, 138, 150, 175, 243, 283, 417, 427, 484, 507, 523, 768, 795, 803, 913, 918, 1003, 1051], "ζ = 1/2*": [74, 94, 107, 142, 155, 191, 234, 293, 332, 397, 403, 463, 497, 507, 734, 795, 814, 920, 931, 1014, 1041], "ζ = 3/4*": [72, 88, 102, 158, 169, 195, 259, 315, 342, 388, 395, 442, 476, 516, 729, 797, 808, 919, 934, 1018, 1046], "ζ = 1": [75, 89, 93, 95, 171, 191, 278, 311, 373, 375, 391, 429, 466, 530, 745, 790, 799, 911, 918, 1021, 1068]}, "(0, 0, ζ)": {"ζ = 0": [0, 0, 0, 57, 97, 138, 180, 190, 274, 422, 449, 478, 498, 545, 788, 796, 800, 911, 911, 992, 1056], "ζ = 1/8*": [20, 34, 63, 71, 115, 136, 179, 192, 286, 421, 448, 475, 492, 538, 788, 790, 804, 911, 911, 998, 1054], "ζ = 1/4*": [25, 58, 78, 105, 133, 149, 184, 217, 317, 418, 442, 470, 480, 518, 781, 787, 809, 912, 912, 1006, 1050], "ζ = 3/8*": [26, 68, 90, 95, 140, 158, 209, 264, 354, 413, 424, 463, 473, 493, 773, 786, 812, 913, 914, 1010, 1050], "ζ = 1/2": [27, 68, 90, 95, 143, 159, 223, 289, 373, 410, 412, 461, 470, 479, 770, 786, 812, 914, 915, 1010, 1051]}}, "density_of_states": {"bin_width_cm-1": 100, "percent_of_modes": [13, 15, 10, 8, 17, 4, 0, 9, 5, 10, 9], "percent_imaginary": "<0.1"}, "mean_frequency_cm-1": null, "zero_point_energy_meV_per_atom": null, "vibrational_entropy_J_per_K_mol_atoms": null, "isochoric_heat_capacity_J_per_K_mol_atoms": null}, "ground_state": {"method": "r²SCAN", "program": "our DFT code", "energy_above_hull_meV_per_atom": 26, "magnetic_order": "none"}, "notes_on_the_results": {"notes": ["The force constants are from frozen waves at 6 distinct wavevectors, on a superlattice that is at least 10 Å across. One more wave was calculated, where the interpolation was imaginary.", "It isn't settled whether any mode is imaginary. The lowest calculated mode is 15i cm⁻¹ at q = (1, 0, 1/2). That mode's stiffness is within the calculation's noise of zero. It has 82% of its kinetic energy on O. O moves furthest.", "The sums over the modes don't count as values, since they need every mode to be real, which is in doubt. With every imaginary mode taken as a real one of the same size, the sums over the zone give a mean frequency of 479 cm⁻¹, a zero-point energy of 89.0 meV per atom, and at 298 K an entropy of 17.8 and a heat capacity of 16.2 J/(K·mol of atoms). The lowest gap in the spectrum runs from 556 to 715 cm⁻¹.", "The dispersion's lines are in the reciprocal axes of the conventional cell, and run from Γ up to the wave that doubles the primitive cell. A point with * is interpolated, which is least sure for the lowest branches, and can make a real mode imaginary. At ζ = 0 the longitudinal modes have their shift for that direction. Here the interpolation may well make the lowest modes too soft."]}, "run_times": {"this_property": ["Our DFT code, r²SCAN single point, 109 runs: from 7 s (7 atoms, 128 k-points) to 18 s (14 atoms, 64 k-points) on 4 vCPUs (AMD EPYC), summing to 23 min.", "Our DFT code, r²SCAN single point, 13 runs (35 atoms, 21 k-points): 9 to 12 s each on 16 vCPUs (AMD EPYC), summing to 2.3 min.", "Our DFT code, r²SCAN DFPT permittivity and Born charges with their ground state (7 atoms, 105 k-points, further k-points of its own for the field's response): 7 s on 4 vCPUs (Intel Xeon 6975P-C).", "phonopy, phonon spectrum and thermal properties from given force constants (7 atoms): 2 s on 4 vCPUs (AMD EPYC).", "phonopy, phonon density of states from given force constants (7 atoms): 2 s on 4 vCPUs (AMD EPYC).", "phonopy, phonon dispersion from given force constants (7 atoms): 1 s on 4 vCPUs (AMD EPYC).", "Together these used 2.1 vCPU-hours."]}}